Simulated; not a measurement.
{"formula": "K3La3USe8", "space_group": "R-3m", "property": "Bader charges", "method": {"name": "r²SCAN+rVV10, with Bader's analysis of the density", "program": "our DFT code", "known_error": "In our tests on over 100 crystals, our DFT code's and VASP's mean charges of an element differed by 0.01 e in the median, and by about 0.3 e at most, in perchlorates, where our DFT code's match a calculation with all the electrons."}, "notes": ["Sites are numbered by element in the order of the structure's list, and are given only where an element's atoms differ by 0.05 e or more.", "A Bader charge is not an oxidation state: in a salt it's usually smaller, and in an alloy it also counts how the atoms share the space.", "Our own script averages the atoms' charges, and gives any maximum of the density on a bond between two like atoms of a non-metal or metalloid to those atoms.", "The values leave out spin–orbit coupling.", "The remaining notes are on the crystal's structure and ground state.", "A partly filled 5f shell has several states in r²SCAN, and a calculation can end in one that is up to 0.1 eV per atom above the lowest, with another gap and another ranking of the magnetic orders.", "The ground state's moments on uranium are the spins alone, without the orbital moments that spin–orbit coupling brings. The real moments on uranium, and their order, may be quite different, or they may vanish.", "r²SCAN puts the filled 5f levels of uranium too high and the empty ones too low, so the real gap may be much wider than r²SCAN's.", "With spin–orbit coupling a gap in r²SCAN+rVV10 is usually too narrow, so it needn't be nearer the real one than the gap without.", "r²SCAN+rVV10 can choose the wrong magnetic order, or give one to a crystal that really has none."], "caution": "The crystal's structure or ground state is in some doubt; see the notes after the results.", "structure": {"cell": {"a": 8.739, "c": 22.743}, "sites": [["K", "9d", 0.5, 0, 0.5], ["La", "9e", 0.5, 0, 0], ["U", "3a", 0, 0, 0], ["Se", "6c", 0, 0, 0.2614], ["Se", "18h", 0.1588, 0.8412, 0.0685]], "relaxed_in": "r²SCAN+rVV10", "starting_structure": "a calculated one from the Alexandria database"}, "values": {"mean_charges_e": {"K": 0.81, "La": 1.86, "U": 2.0, "Se": -1.25}, "charges_of_unlike_sites_e": {"Se1": -1.32, "Se2": -1.23}, "mean_basin_volumes_Å3": {"K": 22.2, "La": 22.4, "U": 21.1, "Se": 41.5}}, "ground_state": {"method": "r²SCAN+rVV10", "program": "our DFT code", "energy_above_hull_meV_per_atom": 32, "magnetic_order": "antiferromagnetic", "kind_of_order_is_decided_in_this_method": false}, "notes_on_the_results": {"notes": ["The basins leave out 3% of the cell, where the density is under 0.001 electrons per bohr³.", "The remaining notes are on the crystal's structure and ground state.", "The ground state's band edges weren't searched for again with spin–orbit coupling, so its gap with that may be too wide."]}, "run_times": {"this_property": ["Our DFT code, r²SCAN+rVV10 single point with Bader charges, with its SCF unconverged (30 atoms, 48 k-points, spin-polarised): 23 min on 16 vCPUs (Intel Xeon).", "Our DFT code, r²SCAN+rVV10 single point with Bader charges (30 atoms, 48 k-points, spin-polarised): 46 min on 32 vCPUs (Intel Xeon).", "Together these used 31 vCPU-hours."]}}